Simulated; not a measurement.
{"formula": "Tl2TiSb2Se6", "space_group": "C2/m", "property": "Bader charges", "method": {"name": "r²SCAN+rVV10, with Bader's analysis of the density", "program": "our DFT code", "known_error": "In our tests on over 100 crystals, our DFT code's and VASP's mean charges of an element differed by 0.01 e in the median, and by about 0.3 e at most, in perchlorates, where our DFT code's match a calculation with all the electrons."}, "notes": ["A Bader charge is not an oxidation state: in a salt it's usually smaller, and in an alloy it also counts how the atoms share the space.", "Our own script averages the atoms' charges, and gives any maximum of the density on a bond between two like atoms of a non-metal or metalloid to those atoms.", "The values leave out spin–orbit coupling.", "The remaining notes are on the crystal's structure and ground state.", "Without spin–orbit coupling, a narrow gap in r²SCAN+rVV10 of a compound of Sb, Te, Hg or Tl can be too wide as well as too narrow."], "structure": {"cell": {"a": 6.909, "b": 11.94, "c": 7.91, "beta": 107.87}, "sites": [["Tl", "4g", 0, 0.1717, 0], ["Ti", "2c", 0, 0, 0.5], ["Sb", "4h", 0, 0.3309, 0.5], ["Se", "4i", 0.237, 0, 0.2993], ["Se", "8j", 0.2251, 0.1521, 0.7005]], "relaxed_in": "r²SCAN+rVV10", "starting_structure": "a calculated one from the Alexandria database"}, "values": {"mean_charges_e": {"Tl": 0.58, "Ti": 1.72, "Sb": 1.07, "Se": -0.83}, "mean_basin_volumes_Å3": {"Tl": 31.0, "Ti": 10.2, "Sb": 21.3, "Se": 31.8}}, "ground_state": {"method": "r²SCAN+rVV10", "program": "our DFT code", "energy_above_hull_meV_per_atom": 16, "magnetic_order": "none"}, "run_times": {"this_property": ["Our DFT code, r²SCAN+rVV10 single point with Bader charges (11 atoms, 160 k-points): 31 s on 16 vCPUs (Intel Xeon)."]}}